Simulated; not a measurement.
{"formula": "Ca2Cu3GaAl4", "space_group": "P-4m2", "property": "Bader charges", "method": {"name": "r²SCAN, with Bader's analysis of the density", "program": "our DFT code", "known_error": "In our tests on over 100 crystals, our DFT code's and VASP's mean charges of an element differed by 0.01 e in the median, and by about 0.3 e at most, in perchlorates, where our DFT code's match a calculation with all the electrons."}, "notes": ["Sites are numbered by element in the order of the structure's list, and are given only where an element's atoms differ by 0.05 e or more.", "A Bader charge is not an oxidation state: in a salt it's usually smaller, and in an alloy it also counts how the atoms share the space.", "Our own script averages the atoms' charges, and gives any maximum of the density on a bond between two like atoms of a non-metal or metalloid to those atoms.", "Electrons between the atoms, as in an electride, count as an atom's unless the density has a maximum there."], "structure": {"cell": {"a": 4.162, "c": 10.499}, "sites": [["Ca", "2g", 0, 0.5, 0.2525], ["Cu", "1a", 0, 0, 0], ["Cu", "2g", 0, 0.5, 0.6293], ["Ga", "1b", 0.5, 0.5, 0], ["Al", "1c", 0.5, 0.5, 0.5], ["Al", "1d", 0, 0, 0.5], ["Al", "2g", 0, 0.5, 0.8604]], "relaxed_in": "r²SCAN", "starting_structure": "a calculated one from the Alexandria database"}, "values": {"mean_charges_e": {"Ca": 1.37, "Cu": -1.82, "Ga": -1.32, "Al": 1.01}, "charges_of_unlike_sites_e": {"Cu1": -1.05, "Cu2": -2.2, "Al1": 1.1, "Al2": 1.09, "Al3": 0.91}, "mean_basin_volumes_Å3": {"Ca": 14.0, "Cu": 25.4, "Ga": 25.3, "Al": 13.1}}, "ground_state": {"method": "r²SCAN", "program": "our DFT code", "energy_above_hull_meV_per_atom": 79, "magnetic_order": "none"}, "run_times": {"this_property": ["Our DFT code, r²SCAN single point with Bader charges (10 atoms, 486 k-points): 49 s on 4 vCPUs (AMD EPYC)."]}}